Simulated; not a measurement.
{"formula": "Na2Mn(NH2)4", "space_group": "P2_1/c", "property": "Bader charges", "method": {"name": "r²SCAN, with Bader's analysis of the density", "program": "our DFT code", "known_error": "In our tests on over 100 crystals, our DFT code's and VASP's mean charges of an element differed by 0.01 e in the median, and by about 0.3 e at most, in perchlorates, where our DFT code's match a calculation with all the electrons."}, "notes": ["A Bader charge is not an oxidation state: in a salt it's usually smaller, and in an alloy it also counts how the atoms share the space.", "Our own script averages the atoms' charges, and gives any maximum of the density on a bond between two like atoms of a non-metal or metalloid to those atoms.", "The remaining notes are on the crystal's structure and ground state.", "r²SCAN can choose the wrong magnetic order, or give one to a crystal that really has none."], "caution": "The crystal's structure or ground state is in some doubt; see the notes after the results.", "structure": {"cell": {"a": 6.129, "b": 14.361, "c": 7.05, "beta": 115.91}, "sites": [["Na", "4e", 0.2183, 0.1488, 0.3626], ["Na", "4e", 0.2499, 0.5591, 0.0367], ["Mn", "4e", 0.261, 0.1165, 0.8386], ["N", "4e", 0.0065, 0.2126, 0.6437], ["N", "4e", 0.0695, 0.513, 0.2849], ["N", "4e", 0.4604, 0.16, 0.1532], ["N", "4e", 0.5048, 0.0861, 0.7021], ["H", "4e", -0.0025, 0.7483, 0.9827], ["H", "4e", 0.0525, 0.4967, 0.6544], ["H", "4e", 0.1654, 0.7191, 0.871], ["H", "4e", 0.1902, 0.5578, 0.3918], ["H", "4e", 0.3653, 0.6695, 0.3251], ["H", "4e", 0.3606, 0.6347, 0.7368], ["H", "4e", 0.417, 0.225, 0.1847], ["H", "4e", 0.4098, 0.5271, 0.7199]], "relaxed_in": "r²SCAN", "starting_structure": "a calculated one from the Materials Project"}, "values": {"mean_charges_e": {"Na": 0.87, "Mn": 1.33, "N": -1.4, "H": 0.32}, "mean_basin_volumes_Å3": {"Na": 8.9, "Mn": 13.7, "N": 18.4, "H": 4.3}}, "ground_state": {"method": "r²SCAN", "program": "our DFT code", "energy_above_hull_meV_per_atom": 8, "magnetic_order": "antiferromagnetic"}, "notes_on_the_results": {"notes": ["The remaining notes are on the crystal's structure and ground state.", "Without a U, the gap in r²SCAN of a compound with moments on an open d shell can be several times too narrow."]}, "run_times": {"this_property": ["Our DFT code, r²SCAN single point with Bader charges (60 atoms, 84 k-points, spin-polarised): 2.3 min on 16 vCPUs (AMD EPYC)."]}}